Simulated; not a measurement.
{"formula": "Rb3TlBe2F8", "space_group": "P-3m1", "property": "Bader charges", "method": {"name": "r²SCAN, with Bader's analysis of the density", "program": "our DFT code", "known_error": "In our tests on over 100 crystals, our DFT code's and VASP's mean charges of an element differed by 0.01 e in the median, and by about 0.3 e at most, in perchlorates, where our DFT code's match a calculation with all the electrons."}, "notes": ["A Bader charge is not an oxidation state: in a salt it's usually smaller, and in an alloy it also counts how the atoms share the space.", "Our own script averages the atoms' charges, and gives any maximum of the density on a bond between two like atoms of a non-metal or metalloid to those atoms.", "The values leave out spin–orbit coupling.", "The remaining notes are on the crystal's structure and ground state.", "Without spin–orbit coupling, the gap in r²SCAN of a halide of Tl or Pb is typically about 10% too narrow.", "With spin–orbit coupling a gap in r²SCAN is usually too narrow, so it needn't be nearer the real one than the gap without."], "structure": {"cell": {"a": 5.843, "c": 8.386}, "sites": [["Rb", "1a", 0, 0, 0], ["Rb", "2d", "1/3", "2/3", 0.2845], ["Tl", "1b", 0, 0, 0.5], ["Be", "2d", "1/3", "2/3", 0.7911], ["F", "2d", "1/3", "2/3", 0.9725], ["F", "6i", 0.1887, 0.8113, 0.7254]], "relaxed_in": "r²SCAN", "starting_structure": "a calculated one, made by putting other elements into a structure from the Materials Project or the Crystallography Open Database and relaxing it with the learned potential PET-OMat"}, "values": {"mean_charges_e": {"Rb": 0.91, "Tl": 0.88, "Be": 1.78, "F": -0.9}, "mean_basin_volumes_Å3": {"Rb": 26.7, "Tl": 28.8, "Be": 1.3, "F": 16.9}}, "ground_state": {"method": "r²SCAN", "program": "our DFT code", "energy_above_hull_meV_per_atom": 45, "magnetic_order": "none"}, "run_times": {"this_property": ["Our DFT code, r²SCAN single point with Bader charges (14 atoms, 240 k-points): 24 s on 4 vCPUs (Intel Xeon)."]}}